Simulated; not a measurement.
{"formula": "Ra2OsO4", "space_group": "I4/mmm", "property": "magnetic ground state among collinear orders", "method": {"name": "r²SCAN", "program": "dft", "known_error": "On oxides and halides that come out as metals without a U in our tests, it told rightly whether a magnet has a net moment or is an antiferromagnet in 25 of 44, and gave moments to 32 of 38 that have no magnetic order."}, "notes": ["The moments are spins alone, and a site's is that within a sphere whose radius is about 0.4 of its atom's shortest bond. That holds only a third to three quarters of a 4d or 5d ion's spin.", "A label such as O1 counts that element's sites, in the structure's order.", "The values with spin–orbit coupling rest on a further run, with no atom moved and the spins started along c. All the others leave it out.", "Nearly all the compounds of Ra from which the hull is built are copies of like elements' compounds, so a missing competing phase is likelier than usual.", "Without a U, r²SCAN can turn an insulating oxide or halide with moments into a metal.", "The magnetic orders were compared without spin–orbit coupling, which is strong on Os, and can change which is lowest.", "r²SCAN can give a metal moments that are too large, or that the real one lacks, and can choose the wrong order."], "caution": "Some of these results are doubtful; see the notes after them.", "structure": {"cell": {"a": 4.074, "c": 13.821}, "sites": [["Ra", "4e", 0, 0, 0.3554], ["Os", "2a", 0, 0, 0], ["O", "4c", 0, 0.5, 0], ["O", "4e", 0, 0, 0.1479]], "relaxed_in": "r²SCAN", "starting_structure": "a guess, made by putting other elements into another crystal's structure, with its cell estimated from like compounds, by learned potentials and a fit to DFT's volumes"}, "values": {"magnetic_order": "antiferromagnetic", "kind_of_order_is_decided_in_this_method": false, "net_moment_μB_per_formula_unit": 0.0, "site_moments_μB": {"Os": [0.83, -0.83], "O1": [0.15, -0.15, 0.0], "O2": [0.08, -0.08]}, "with_spin_orbit": {"sizes_of_spin_moments_μB": {"Os": 0.78}}, "without_it_on_the_same_k_points": {"sizes_of_spin_moments_μB": {"Os": 0.83}}, "list_of_orders": [{"order": "the ground state's order (spins opposed in half of the Os–Os pairs at 4.07 Å and half at 7.51 Å)", "energy_meV_per_magnetic_atom": -19.8}, {"order": "parallel spins", "energy_meV_per_magnetic_atom": 0}, {"order": "spins opposed in none of the Os–Os pairs at 4.07 Å and all at 7.51 Å", "energy_meV_per_magnetic_atom": 0.1}, {"order": "spins opposed in all of the Os–Os pairs at 4.07 Å and half at 7.51 Å (0.6 μB on Os)", "energy_meV_per_magnetic_atom": 73}]}, "ground_state": {"method": "r²SCAN", "program": "dft", "energy_above_hull_meV_per_atom": 70}, "notes_on_the_results": {"notes": ["By their coarse meshes of k-points, the list's energies can be several meV off.", "The magnetic order is undecided, since the states that were compared may fill their orbitals differently. The values are for the one that ends lowest. Spins are opposed in half of the Os–Os pairs at 4.07 Å and in all at 5.76 Å. The spins form alternating (101) layers, 3.9 Å apart. The pairs that O bridges at over 140° are Os–O–Os at 4.07 Å (180°), half opposed.", "This is the lowest state found from nine collinear starts. The list's distances and energies, per Os, are from rougher runs with fewer k-points, on the structure relaxed from parallel spins. With the two compared states relaxed and with the full k-points, this state lies 27 meV per Os below parallel spins. The list leaves out the state without moments, which lies at +79.", "This order drops a symmetry axis through the Os ions, whose partly filled d level can then take a filling of its orbitals that parallel spins may have missed. So its difference from parallel spins may not be a coupling of the spins, and the order is in doubt.", "In its magnetic order, a distortion strains the crystal by up to 0.7%, which is averaged out in the structure that is given.", "By the formula's charges, its Os has four 5d electrons, and in an octahedron spin–orbit coupling usually leaves such an ion with no moment (J = 0). So the real crystal may well have no moments on Os, and no order of them. In our tests K₂OsBr₆ and Ba₂YIrO₆ kept their moments even with the coupling, though both are really non-magnetic (Warzanowski et al., doi:10.1103/PhysRevB.108.125120, 2023; and Hammerath et al., arXiv:1707.06027, 2017)."]}}